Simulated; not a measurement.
{"formula": "FeRhSe2", "space_group": "P-4m2", "property": "magnetic ordering temperature, exchange couplings and magnons", "method": {"name": "r²SCAN linear response, with a classical Monte Carlo", "program": "The DFT code and UppASD 6.0.2"}, "notes": ["The spins are turned slightly, with all the electrons free to relax, and the energy is mapped on E = −Σ J e·e over pairs of unit vectors, so a positive J favours parallel spins.", "The response is on a k-mesh of 686 points, with 92 empty bands and a smearing of 0.1 eV.", "The model leaves out anisotropy, which can hold a collinear order against a small gain.", "The Curie–Weiss temperature is much rougher than an ordering temperature, and can have the wrong sign where couplings compete.", "A coupling's neighbours are the number of such pairs that an atom of its first site has, on average.", "The remaining notes are on the crystal's structure and ground state.", "Without a U, r²SCAN+rVV10 can turn an insulating sulfide or selenide with moments into a metal, as r²SCAN did GaV₄S₈ in our tests, though most such metals had no gap in HSE06 either.", "r²SCAN+rVV10 can give a metal moments that are too large, or that the real one lacks, and can choose the wrong order."], "caution": "Some of these results are doubtful; see the notes after them.", "structure": {"cell": {"a": 3.754, "c": 5.677}, "sites": [["Fe", "1a", 0, 0, 0], ["Rh", "1b", 0.5, 0.5, 0], ["Se", "2g", 0, 0.5, 0.2775]], "relaxed_in": "r²SCAN+rVV10", "starting_structure": "a calculated one from the Alexandria database"}, "values": {"neel_temperature_K": null, "mean_field_temperature_K": null, "curie_weiss_temperature_K": -1490, "model_keeps_the_order": false, "magnon_bandwidth_meV": null, "mean_spins_with_what_they_induce_μB": {"Fe": 3.02}, "chief_couplings": [{"pair": "Fe–Fe", "distance_Å": 3.75, "neighbours": 2, "spins": "opposed", "J_meV": -81.1}, {"pair": "Fe–Fe", "distance_Å": 3.75, "neighbours": 2, "spins": "parallel", "J_meV": -42.8}, {"pair": "Fe–Fe", "distance_Å": 5.31, "neighbours": 4, "spins": "opposed", "J_meV": -32.6}, {"pair": "Fe–Fe", "distance_Å": 6.81, "neighbours": 4, "spins": "opposed", "J_meV": 2.0}, {"pair": "Fe–Fe", "distance_Å": 6.81, "neighbours": 4, "spins": "parallel", "J_meV": 0.7}, {"pair": "Fe–Fe", "distance_Å": 7.51, "neighbours": 2, "spins": "parallel", "J_meV": -6.7}, {"pair": "Fe–Fe", "distance_Å": 7.51, "neighbours": 2, "spins": "parallel", "J_meV": 2.0}, {"pair": "Fe–Fe", "distance_Å": 8.39, "neighbours": 4, "spins": "opposed", "J_meV": -5.7}, {"pair": "Fe–Fe", "distance_Å": 8.39, "neighbours": 4, "spins": "parallel", "J_meV": 3.4}]}, "ground_state": {"method": "r²SCAN+rVV10", "program": "dft", "energy_above_hull_meV_per_atom": 142, "magnetic_order": "antiferromagnetic"}, "notes_on_the_results": {"notes": ["In this calculation it is a metal.", "All of one atom's couplings add up to: Fe +226 meV. In such a sum each counts as positive where it favours this order. The model fades them out between 7 and 14 Å, and each sum is of the faded ones, though the chief couplings are given whole. Pairs that the crystal's symmetry relates have different couplings in this order, which no Heisenberg model on a rigid lattice would give. One cause may be that the order strains the cell, so that the pairs' lengths differ from those listed by up to 0.02 Å. The couplings are therefore averaged for all but the magnons, and then add up to: Fe +120 meV. In the model, parallel spins lie 252 meV per spin above this order, with the structure held.", "Cooled in UppASD, the model ends in another collinear order, 5.5 meV per spin below this order. That gain is 8.4% of the cooled state's energy. In that state the Fe–Fe pairs at 3.75 Å that are parallel in this order have a mean cosine of −1.00, and the Fe–Fe pairs at 5.31 Å that are opposed in this order have a mean cosine of 0.00.", "In a classical Monte Carlo (UppASD) the cooled state orders at 132 K, against 507 K in mean field. Since that state isn't the collinear order that was calculated, neither of its temperatures is given as a value. Couplings from small turns may not hold so far from the calculated order, so they suggest only that turning some spins would lower it.", "The remaining notes are on the crystal's structure and ground state.", "In its magnetic order, a distortion strains the crystal by up to 0.3% and shifts atoms by up to 0.05 Å, which is averaged out in the structure that is given."]}, "run_times": {"this_property": ["r²SCAN single point (8 atoms, 96 k-points, spin-polarised, light settings): 12 s on 4 vCPUs (AMD EPYC).", "r²SCAN single point with exchange couplings (8 atoms, 686 k-points, spin-polarised): 29 min on 16 vCPUs (AMD EPYC).", "UppASD, classical Heisenberg Monte Carlo temperature scan with the model's ground state and spin waves (2 spins and 144 couplings per cell, supercells of some thousands of spins): 46 s on 16 vCPUs (AMD EPYC).", "Together these used 7.8 vCPU-hours."]}}